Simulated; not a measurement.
{"formula": "C", "crystal": "diamond", "space_group": "Fd-3m", "property": "how much a point defect lowers the lattice thermal conductivity", "of": {"defect": "Ti between the atoms", "charge": 0, "unpaired_electrons": 0, "masses_amu": {"Ti": 47.9}, "1e20_per_cm3_as_percent_of_the_atoms": 0.056}, "series": ["Defects between the atoms in diamond, at a charge of 0, as scatterers of heat", "Ti between the atoms in diamond, at each charge, as a scatterer of heat", "Ti between the atoms in different crystals, at a charge of 0, as a scatterer of heat"], "method": {"programs": "VASP 6.6.1 for the forces, phono3py 4.13 for three-phonon scattering and the Boltzmann equation, FourPhonon 1.3 for four-phonon scattering, and our own scripts for the sum over the three lowest branches, isotope scattering (by Tamura's formula), relaxations, force constants and T-matrix", "steps": ["The defect's spin and starting structure were taken from a separate search of ours in VASP, among several structures. By that search's energies in r²SCAN, set against HSE06's band edges, this is its stable charge for Fermi levels from 1.17 to 3.97 eV above the valence-band top, in a gap of 5.3 eV.", "It was relaxed in r²SCAN in supercells of 64 and 216 sites, and from r²SCAN's structure in HSE06 and in PBEsol in 64, each at that method's own lattice constants. Since one k-point can distort a defect in the small supercell, r²SCAN relaxed it there with 4 symmetric ones, and the force that one alone then leaves was taken out of the other two methods' relaxations. Its distances and stretching constants are given for the large supercell in r²SCAN, and for the small one in the other two.", "In each of those, force constants were calculated for the guest and its first neighbours, and for any far-moved or spin-bearing atoms and their neighbours, by moves of ±0.02 Å, with symmetry used for equivalent atoms. HSE06 and PBEsol take the change from the small supercell to the large one from r²SCAN. Further out, to about 7 Å, the change in the force constants comes from the defect's strain and the pure crystal's third-order constants.", "Each phonon's rate of scattering is the T-matrix's, which holds to all orders for one defect in an endless crystal (after Mingo and others, 2010). It's averaged over the defect's orientations, multiplied by the concentration, and added to the phonon's other rates. A rate that is given for a frequency is a weighted mean over the phonons within about 12% of it, each scaled to it as the fourth power (or within about 20% and as the square, for the pure crystal's). So near a sharp resonance it can be far from the rate at that very frequency. Mass and bonds interfere, so their separate parts don't add up to the whole. A resonance here is a frequency at which one scattering channel's phase shift rises through an odd multiple of π/2, where that channel scatters as strongly as it can. It may be sharp or very broad, and is counted only if the shift goes on by at least 0.1π before it falls back. The shifts are found with the crystal's spectrum smoothed over about 0.2% of its highest frequency, so a resonance that needs a sharper feature of that spectrum, such as a flat band's edge, isn't counted. In 200 tests on coarser grids of frequencies and wavevectors, 96% gave the same result within 3%. In the others the lowest resonance moved by up to 60%, or was found on only one grid.", "The pure crystal was relaxed in each method, at 0 K and with no thermal expansion. HSE06's was relaxed in r²SCAN with the hybrid's change in the forces and stress added, as found in a supercell of 64 atoms.", "Its harmonic force constants come from moving each atom by ±0.02 Å, in r²SCAN in a supercell of 216 atoms. HSE06's and PBEsol's are those, plus the method's own difference from r²SCAN in 64 atoms. Each supercell has one k-point, away from Γ, and a cutoff of 420 eV.", "Its third- and fourth-order constants were fitted to the forces in small, randomly shaken supercells, in r²SCAN and in PBEsol. HSE06 has no fit of its own. It takes r²SCAN's, with the third order multiplied by 1.06, the ratio of the two methods' cubic forces in one shaken supercell.", "The conductivity is the lattice's alone, with three-phonon, four-phonon and natural isotope scattering, and is a mean over directions unless one is named. Relaxation times were summed over a mesh of 29,791 wavevectors, except in the three lowest branches, which our own script summed over 6,000 distinct ones that crowd towards Γ. There the three- and four-phonon rates are interpolated, with the three-phonon ones near Γ calculated on meshes two and four times as fine. For longer waves than were calculated, both are taken to fall as the square of the frequency. What the full solution of the Boltzmann equation adds to the relaxation times' result was taken from a mesh of 9,261 wavevectors, and the tunnelling between branches was added."], "known_error": "This method missed our pass mark against measurements at 300 K. For 11 impurities that give few free carriers, r²SCAN's added thermal resistivity is typically off by a factor of 1.6, either way, where the mark was 1.5. The worst three are off by 2.5 to 3, and the conductivity itself typically by 22%. Of 21 pairs of their samples that differ clearly, 15 are in the right order. A twelfth impurity gave no result. No interstitial is in that check. The change in the force constants is cut off beyond the nearest atoms, in every method alike. Against r²SCAN's own forces for a frozen sound wave, on ten dopants, that put the bonds' part of the scattering off by about 10% in the middle of the acoustic band, and by a typical factor of 1.5 (2.7 at worst) at the lowest frequencies tested, either way. Against published calculations of 12 defects, r²SCAN's added resistivity is within 40% for nine. For three shallow dopants it's about two to four times smaller than theirs, which we haven't explained."}, "results": {"r²SCAN": {"mean_conductivity_at_300_K_W_per_m_K": {"pure": 2250, "1e17 per cm³": 2230, "1e18 per cm³": 2030, "1e19 per cm³": 1230, "1e20 per cm³": 448, "1e21 per cm³": 155}, "defects_per_cm3_that_lower_it_by": {"a tenth": 1e+18, "half": 1.3e+19}, "with_1e20_defects_per_cm3": {"fall_at_300_K_percent": 80, "added_thermal_resistivity_at_300_K_m_K_per_kW": 1.8, "conductivity_at_300_K_with_part_of_the_scattering_W_per_m_K": {"the change of the bonds alone, as if the guest had no mass": 639}, "other_conductivities_W_per_m_K": {"at 200 K": {"pure": 4770, "with_defects": 878}, "at 400 K": {"pure": 1540, "with_defects": 349}, "at 600 K": {"pure": 964, "with_defects": 293}, "with boundaries that limit free paths to 20 nm, at 300 K": {"pure": 77.9, "with_defects": 52.7}, "with boundaries that limit free paths to 100 nm, at 300 K": {"pure": 314, "with_defects": 117}, "with boundaries that limit free paths to 1000 nm, at 300 K": {"pure": 1220, "with_defects": 212}}, "below_which_half_of_the_heat_is_carried_by_relaxation_times_at_300_K": {"frequency_THz": {"pure": 14}, "free_path_nm": {"pure": 500}}, "mean_scattering_rates_of_phonons_at_300_K_per_ns": {"4 THz": {"by_the_defects": 1.3, "by_their_bonds_alone": 0.44, "in_the_pure_crystal": 4.3}, "6 THz": {"by_the_defects": 8.9, "by_their_bonds_alone": 2.4, "in_the_pure_crystal": 8.7}, "8 THz": {"by_the_defects": 66, "by_their_bonds_alone": 8.5, "in_the_pure_crystal": 13}, "12 THz": {"by_the_defects": 200, "by_their_bonds_alone": 63, "in_the_pure_crystal": 19}, "16 THz": {"by_the_defects": 230, "by_their_bonds_alone": 230, "in_the_pure_crystal": 21}, "24 THz": {"by_the_defects": 230, "by_their_bonds_alone": 240, "in_the_pure_crystal": 40}}}, "lowest_resonance": {"frequency_THz": 10}, "the_guest's_neighbours": [{"to": "3 C", "distance_Å": 1.82, "stretching_constant_eV_per_Å2": 26.0}, {"to": "1 C", "distance_Å": 1.84, "stretching_constant_eV_per_Å2": 39.3}, {"to": "3 C", "distance_Å": 1.91, "stretching_constant_eV_per_Å2": 17.7}], "principal_stiffnesses_against_moving_that_atom_alone_eV_per_Å2": {"Ti": [54.1, 54.1, 106]}}, "HSE06": {"mean_conductivity_at_300_K_W_per_m_K": {"pure": 2510, "1e17 per cm³": 2480, "1e18 per cm³": 2260, "1e19 per cm³": 1370, "1e20 per cm³": 500, "1e21 per cm³": 170}, "defects_per_cm3_that_lower_it_by": {"a tenth": 9.9e+17, "half": 1.3e+19}, "with_1e20_defects_per_cm3": {"fall_at_300_K_percent": 80, "added_thermal_resistivity_at_300_K_m_K_per_kW": 1.6, "conductivity_at_300_K_with_part_of_the_scattering_W_per_m_K": {"the change of the bonds alone, as if the guest had no mass": 722}, "other_conductivities_W_per_m_K": {"at 200 K": {"pure": 5440, "with_defects": 967}, "at 400 K": {"pure": 1700, "with_defects": 388}, "at 600 K": {"pure": 1060, "with_defects": 325}, "with boundaries that limit free paths to 20 nm, at 300 K": {"pure": 79.3, "with_defects": 54.3}, "with boundaries that limit free paths to 100 nm, at 300 K": {"pure": 323, "with_defects": 122}, "with boundaries that limit free paths to 1000 nm, at 300 K": {"pure": 1300, "with_defects": 223}}, "below_which_half_of_the_heat_is_carried_by_relaxation_times_at_300_K": {"frequency_THz": {"pure": 14}, "free_path_nm": {"pure": 580}}, "mean_scattering_rates_of_phonons_at_300_K_per_ns": {"4 THz": {"by_the_defects": 1.2, "by_their_bonds_alone": 0.43, "in_the_pure_crystal": 3.3}, "6 THz": {"by_the_defects": 8.6, "by_their_bonds_alone": 2.3, "in_the_pure_crystal": 6.9}, "8 THz": {"by_the_defects": 64, "by_their_bonds_alone": 8.2, "in_the_pure_crystal": 11}, "12 THz": {"by_the_defects": 200, "by_their_bonds_alone": 62, "in_the_pure_crystal": 17}, "16 THz": {"by_the_defects": 230, "by_their_bonds_alone": 240, "in_the_pure_crystal": 19}, "24 THz": {"by_the_defects": 230, "by_their_bonds_alone": 230, "in_the_pure_crystal": 38}}}, "lowest_resonance": {"frequency_THz": 10}, "the_guest's_neighbours": [{"to": "3 C", "distance_Å": 1.79, "stretching_constant_eV_per_Å2": 28.6}, {"to": "1 C", "distance_Å": 1.82, "stretching_constant_eV_per_Å2": 42.9}, {"to": "3 C", "distance_Å": 1.89, "stretching_constant_eV_per_Å2": 19.5}, {"to": "3 C", "distance_Å": 2.04, "stretching_constant_eV_per_Å2": 16.2}], "principal_stiffnesses_against_moving_that_atom_alone_eV_per_Å2": {"Ti": [56.1, 56.1, 111]}}, "PBEsol": {"mean_conductivity_at_300_K_W_per_m_K": {"pure": 2220, "1e17 per cm³": 2200, "1e18 per cm³": 2010, "1e19 per cm³": 1250, "1e20 per cm³": 455, "1e21 per cm³": 154}, "defects_per_cm3_that_lower_it_by": {"a tenth": 1.1e+18, "half": 1.4e+19}, "with_1e20_defects_per_cm3": {"fall_at_300_K_percent": 80, "added_thermal_resistivity_at_300_K_m_K_per_kW": 1.7, "conductivity_at_300_K_with_part_of_the_scattering_W_per_m_K": {"the change of the bonds alone, as if the guest had no mass": 658}, "other_conductivities_W_per_m_K": {"at 200 K": {"pure": 4770, "with_defects": 884}, "at 400 K": {"pure": 1510, "with_defects": 357}, "at 600 K": {"pure": 934, "with_defects": 299}, "with boundaries that limit free paths to 20 nm, at 300 K": {"pure": 79.5, "with_defects": 54.4}, "with boundaries that limit free paths to 100 nm, at 300 K": {"pure": 319, "with_defects": 121}, "with boundaries that limit free paths to 1000 nm, at 300 K": {"pure": 1210, "with_defects": 219}}, "below_which_half_of_the_heat_is_carried_by_relaxation_times_at_300_K": {"frequency_THz": {"pure": 14}, "free_path_nm": {"pure": 490}}, "mean_scattering_rates_of_phonons_at_300_K_per_ns": {"4 THz": {"by_the_defects": 1.3, "by_their_bonds_alone": 0.45, "in_the_pure_crystal": 4.1}, "6 THz": {"by_the_defects": 9.5, "by_their_bonds_alone": 2.4, "in_the_pure_crystal": 8.2}, "8 THz": {"by_the_defects": 72, "by_their_bonds_alone": 8.6, "in_the_pure_crystal": 13}, "12 THz": {"by_the_defects": 200, "by_their_bonds_alone": 67, "in_the_pure_crystal": 19}, "16 THz": {"by_the_defects": 220, "by_their_bonds_alone": 220, "in_the_pure_crystal": 22}, "24 THz": {"by_the_defects": 230, "by_their_bonds_alone": 230, "in_the_pure_crystal": 42}}}, "lowest_resonance": {"frequency_THz": 9.9}, "the_guest's_neighbours": [{"to": "3 C", "distance_Å": 1.8, "stretching_constant_eV_per_Å2": 27.3}, {"to": "1 C", "distance_Å": 1.82, "stretching_constant_eV_per_Å2": 40.3}, {"to": "3 C", "distance_Å": 1.9, "stretching_constant_eV_per_Å2": 18.4}, {"to": "3 C", "distance_Å": 2.04, "stretching_constant_eV_per_Å2": 15.4}], "principal_stiffnesses_against_moving_that_atom_alone_eV_per_Å2": {"Ti": [53.9, 53.9, 104]}}}, "agreement": "At 300 K, 1e20 of these defects per cm³ lower the mean conductivity by 80% in r²SCAN, 80% in HSE06 and 80% in PBEsol. So the methods agree closely on the added resistivity, whose largest value is 1.12 times the smallest. The lowest resonance is at 10 THz in r²SCAN, 10 THz in HSE06 and 9.9 THz in PBEsol.", "structure": {"host": {"cell_in_Å": {"r²SCAN": {"a": 3.561}, "HSE06": {"a": 3.543}, "PBEsol": {"a": 3.555}}, "sites_in_r²SCAN": [["C", "8a", 0.125, 0.125, 0.125]], "origin_choice": 2, "starting_structure": "a measured one from the Crystallography Open Database"}, "the_guest's_place_in_r²SCAN_as_fractions_of_the_cell": [0.65, 0.15, 0.15], "nearby_atoms_in_r²SCAN_in_Å_from_the_guest_with_x_along_a_and_y_in_the_plane_of_a_and_b": [["Ti", 0.0, 0.0, 0.0], ["C", 0.63, -1.21, -1.21], ["C", -1.21, -1.21, 0.63], ["C", -1.21, 0.63, -1.21], ["C", 1.06, 1.06, 1.06], ["C", 1.9, 0.14, 0.14], ["C", 0.14, 0.14, 1.9], ["C", 0.14, 1.9, 0.14], ["C", -0.2, -2.05, -0.2], ["C", -0.2, -0.2, -2.05], ["C", -2.05, -0.2, -0.2]]}, "notes": {"on all the methods": ["These values are for this defect alone, spread at random, with no clusters or precipitates. The higher concentrations may be far more than the crystal can dissolve.", "Spin–orbit coupling is left out.", "In r²SCAN, the added resistivity at 1e20 per cm³ changes by 1.1% without the finest mesh of wavevectors, by relaxation times.", "In the small supercell, one k-point leaves a force of up to 0.20 eV/Å in r²SCAN on the structure that was relaxed with several. So the defect feels its periodic images strongly there, and the other methods' differences from r²SCAN are less sure.", "The pure crystal's own force constants and scattering rates were calculated once beforehand, in 65 core-hours, which the runs below leave out."]}, "run_times": ["r²SCAN relaxation in VASP (65 atoms): 183 s on 32 vCPUs (AMD EPYC).", "r²SCAN relaxation in VASP, 2 runs (65 to 217 atoms): 40 to 895 s each on 16 vCPUs (Intel Xeon).", "r²SCAN force constants in VASP, 5 runs (65 to 217 atoms): 581 to 2,282 s each on 16 vCPUs (AMD EPYC, Intel Xeon).", "the change in the force constants, and the supercell's stability, 4 runs: 1 to 2 s each on 4 vCPUs (AMD EPYC).", "the T-matrix, and the Boltzmann equation in phono3py, 3 runs: 265 to 270 s each on 16 vCPUs (AMD EPYC, Intel Xeon).", "the scattering's phase shifts, for any resonances, 3 runs: 99 to 115 s each on 16 vCPUs (AMD EPYC).", "HSE06 relaxation in VASP (65 atoms): 187 s on 16 vCPUs (AMD EPYC).", "HSE06 force constants in VASP (65 atoms): 1,795 s on 16 vCPUs (AMD EPYC).", "PBEsol relaxation in VASP (65 atoms): 37 s on 16 vCPUs (AMD EPYC).", "PBEsol force constants in VASP (65 atoms): 337 s on 16 vCPUs (AMD EPYC)."]}